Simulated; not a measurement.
{"formula": "ScAsTe", "space_group": "Pnma", "property": "electric field gradients and quadrupole couplings", "method": {"name": "r²SCAN", "program": "dft", "known_error": "In our tests on 74 crystals, 83 quadrupole couplings of various elements lay typically 10% from the measured ones, and within 25% four times in five, though small ones can be far off."}, "notes": ["The gradients are for atoms at rest. Vzz is the tensor's principal value of largest size. A coupling is the size of eQVzz/h, for the isotope's tabulated quadrupole moment Q (Stone, IAEA, INDC(NDS)-0833, 2021).", "Spin–orbit coupling is left out, which can move the gradients at and beside Te. In our tests it moved some heavy elements' by next to nothing, and Bi's in Bi₂Se₃ by over half.", "The remaining notes are on the crystal's structure and ground state.", "The ground state's two gaps alone don't show whether spin–orbit coupling has inverted the bands."], "caution": "The crystal's structure or ground state is in some doubt; see the notes after the results.", "values": {"sites": {"Sc": {"Vzz_1e21_V_per_m2": -0.37, "asymmetry": 0.47, "isotope": "45Sc", "quadrupole_coupling_size_MHz": 1.96, "highest_NQR_line_MHz": 0.409}, "As": {"Vzz_1e21_V_per_m2": -24.6, "asymmetry": 0.31, "Vzz_axis": "at 89° to its shortest bond (to As)", "isotope": "75As", "quadrupole_coupling_size_MHz": 185, "highest_NQR_line_MHz": 93.8}, "Te": {"Vzz_1e21_V_per_m2": 5.13, "asymmetry": 0.53}}}, "structure": {"cell": {"a": 7.244, "b": 3.924, "c": 9.496}, "sites": [["Sc", "4c", 0.2366, 0.25, 0.1586], ["As", "4c", 0.1012, 0.25, 0.4589], ["Te", "4c", 0.0787, 0.25, 0.8505]], "relaxed_in": "r²SCAN", "starting_structure": "a calculated one from the Alexandria database"}, "ground_state": {"method": "r²SCAN", "program": "dft", "energy_above_hull_meV_per_atom": 53, "magnetic_order": "none"}, "notes_on_the_results": {"notes": ["By Löwdin's projections, As's p orbital along the axis of Vzz holds 1.45 electrons, and the two across it 1.04 each on average. These counts move charge from anions to cations, so they compare only between sites with like neighbours, and to about 0.03 electron. In our tests such counts followed large changes of a gradient, but not always those of about 10%.", "The remaining notes are on the crystal's structure and ground state.", "In r²SCAN, a gap as narrow as this crystal's is often half the real one, or less."]}, "run_times": {"this_property": ["r²SCAN single point with electric field gradients (12 atoms, 144 k-points): 14 s on 4 vCPUs (AMD EPYC).", "r²SCAN single point (12 atoms, 144 k-points): 19 s on 4 vCPUs (AMD EPYC).", "Together these used 2.2 vCPU-minutes."]}}